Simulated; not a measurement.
{"formula": "Pt2CuIn", "space_group": "P4/mmm", "property": "Seebeck coefficient against doping and temperature", "of": {"carriers": "holes"}, "method": {"name": "Boltzmann equation at a constant relaxation time, on HSE06's bands with spin–orbit coupling, as our own script fitted them to its levels and r²SCAN's", "program": "The DFT code and BoltzTraP2 26.3.1", "known_error": "In our tests on five undoped semimetals at 300 K, it had the wrong sign in two, and missed the measured coefficients by 8 to 79 μV/K, while it gave another, Fe₂VAl, a false gap of about 1 eV. In later tests with the DFT code on ScAs and WSi₂, whose bands overlap by over 1 eV, it had the right signs, and missed their small coefficients by up to 7 μV/K. Our only test on a doped crystal whose bands overlap by over 0.1 eV in r²SCAN was Cu₃SbSe₄, which is really a semiconductor, and there it missed measured coefficients by up to 370 μV/K."}, "notes": ["Each mass is that of one parabolic band with as many holes and the same conductivity or Seebeck coefficient. Those are of the holes alone, and count the undoped crystal's own among them.", "The values without an axis are for grains of all orientations side by side.", "While one sign of carrier conducts, the coefficient depends on how the relaxation time changes with energy, and not on its length. The second set of values has scattering in proportion to the density of states, which in doped crystals missed measurements by more, nearly always falling short, and sometimes had the wrong sign. Among undoped semimetals it had the measured sign in CoSi, NbP, NbAs, TaAs and ScAs, but on r²SCAN's bands not in Fe₂VAl.", "Doping only moves the Fermi level in the static crystal's bands, which is crude at 10²¹ per cm³. Phonon drag and polarons are left out, and whether the crystal can be so doped or so heated isn't calculated.", "The remaining notes are on the crystal's structure and ground state.", "A real form can lie above another if it is made at high pressure or temperature. DFT can also misrank two forms, as r²SCAN puts rutile above anatase, and hcp Co above bcc."], "caution": "Some of these results are doubtful; see the notes after them.", "values": {"seebeck_coefficient_microvolt_per_K": null}, "structure": {"cell": {"a": 4.042, "c": 3.774}, "sites": [["Pt", "2e", 0, 0.5, 0.5], ["Cu", "1a", 0, 0, 0], ["In", "1c", 0.5, 0.5, 0]], "relaxed_in": "r²SCAN", "starting_structure": "a calculated one from the Materials Project"}, "ground_state": {"method": "r²SCAN", "program": "dft", "energy_above_hull_meV_per_atom": 9, "magnetic_order": "none"}, "notes_on_the_results": {"notes": ["The fit to HSE06's levels misses by more than our check allows. So the figures are only a guide, and aren't counted as this crystal's values.", "The bands are r²SCAN's, corrected by a fit to HSE06's own levels at 82 k-points. Near the edges the fit misses a point that is left out of it by about 76 meV, on average.", "The bands have an overlap of 1.64 eV, against an overlap of 1.16 eV in r²SCAN with spin–orbit coupling. A narrow gap or an overlap can change much with the method, and these results with it.", "Within 0.3 eV of their top, the valence bands have maxima at a point near k = (0.17, 0.17, 0.21) (8 valleys), at a point near k = (0, 0, 0.16) (2 valleys, 0.26 eV lower) and at Z (one valley, 0.28 eV lower). Here k is in the reciprocal axes of the conventional cell. Near the valence band's top the fit misses one of HSE06's own levels by 37 meV, so a valley there may be only the fit's, and the holes' masses and coefficients may be well off. Valleys with a barrier of under 15 meV between them count as one.", "BoltzTraP2 interpolated the bands from 852 k-points that symmetry leaves distinct, and misses further points in and around the overlap by about 8 meV.", "If the real crystal has a gap, even HSE06 may leave it too narrow or closed, since the structure was relaxed without one, which can move the bonds that set it.", "The undoped crystal's own electrons and holes change the coefficient by 10 μV/K or more up to 10²¹ per cm³ at 300 K, up to 10²¹ at 600 K and up to 10²¹ at 900 K, and the second set's often at heavier doping and lower temperature too. Those values hang on the overlap, and on giving electrons and holes the same relaxation time.", "The undoped values hang on the overlap, and the coefficient above all on the assumption that electrons and holes have the same relaxation time.", "The highest power factor is sought among the dopings of 10¹⁷ to 10²¹ per cm³ that give the coefficient the carriers' own sign, and leave the Fermi level within 0.5 eV of the overlap. At 300, 600 and 900 K its coefficient is under 100 μV/K in size, so the carriers' own conduction of heat would leave a poor thermoelectric.", "The remaining notes are on the crystal's structure and ground state.", "The crystal lies 9 meV per atom above another structure of this formula, one from OQMD in space group I4/mmm."]}, "run_times": {"this_property": ["r²SCAN+SOC single point with band energies, 8 runs (4 atoms, 784 k-points): from 10 s (bands at 76 k-points) to 18 s (bands at 135 k-points) on 16 vCPUs, summing to 1.8 min.", "r²SCAN+SOC single point with band energies, 3 runs (4 atoms, 784 k-points): from 23 s (bands at 25 k-points) to 26 s (bands at 16 k-points) on 4 vCPUs (AMD EPYC), summing to 75 s.", "Gaussian-process model of a hybrid's correction to the bands, 5 runs: 1 to 2 s each on 4 vCPUs (Intel Xeon), summing to 7 s.", "HSE06+SOC single point with band energies, 4 runs (4 atoms, 5×5×5 k-mesh, light settings): from 3.6 min (bands at 15 k-points) to 4.4 min (bands at 19 k-points) on 16 vCPUs (AMD EPYC), summing to 17 min.", "BoltzTraP2, band interpolation and Boltzmann transport (4 atoms, 9 bands, 852 irreducible k-points): 47 s on 4 vCPUs (Intel Xeon).", "BoltzTraP2, band interpolation and search for valleys (4 atoms, 9 bands, 852 irreducible k-points): 41 s on 4 vCPUs (Intel Xeon).", "Together these used 5.1 vCPU-hours."]}}